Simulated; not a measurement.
{"formula": "CuFeS2", "space_group": "I-42d", "property": "a first look at the phonon spectrum and its stability", "method": {"name": "harmonic phonons in a learned potential, starting from the crystal as relaxed in r²SCAN", "program": "the learned potential PET-OMat", "settings": {"potential": "PET-OMat"}, "run_in": "PET-OMat", "by_quantity": ["standard entropy: PET-OMat, harmonic, on a structure that the potential relaxed and DFT didn't, at 298 K", "heat capacity: PET-OMat, harmonic, at constant volume, on a structure that the potential relaxed and DFT didn't, at 298 K", "highest phonon at Γ without LO–TO splitting: PET-OMat, harmonic, on a structure that the potential relaxed and DFT didn't"], "in_general": "The potential, and not DFT, relaxes the crystal. Force constants come from moving each atom in a supercell. A potential has no electric fields or spins, so the LO–TO splitting is missing. In PET-MAD, 14 of 217 non-magnetic crystals known at room temperature have imaginary modes, and nine in ten of the stable ones' entropies lie within 8% of measured ones (CRC Handbook; Robie and Hemingway, 1995). The potential gives the forces, and no DFT is run. Our own scripts relax the crystal, and find the force constants and frequencies at the calculated wavevectors. phonopy interpolates, and the scripts sum over its modes."}, "notes": ["Dispersion: every mode's frequency in cm⁻¹ along three lines from Γ, in the reciprocal axes of the conventional cell, up to the wave that doubles the primitive cell. A point with * is interpolated."], "structure": {"cell": {"a": 5.262, "c": 10.398}, "sites": [["Cu", "4a", 0, 0, 0], ["Fe", "4b", 0, 0, 0.5], ["S", "8d", 0.2548, 0.25, 0.125]], "relaxed_in": "r²SCAN", "starting_structure": "a measured one from the Crystallography Open Database"}, "values": {"has_no_imaginary_phonon_by_a_learned_potential": true, "lowest_optical_phonon_at_Γ_(negative_if_imaginary)_by_a_learned_potential_in_cm⁻¹": 73, "highest_phonon_at_Γ_without_the_LO_shift_by_a_learned_potential_in_cm⁻¹": 340, "lowest_phonon_among_the_waves_that_double_the_cell_(negative_if_imaginary)_by_a_learned_potential_in_cm⁻¹": 49, "most_imaginary_phonon_(negative_or_0_if_there_is_none)_by_a_learned_potential_in_cm⁻¹": 0, "top_of_the_phonon_spectrum_by_a_learned_potential_in_cm⁻¹": 340, "mean_phonon_frequency_by_a_learned_potential_in_cm⁻¹": 189, "ratio_of_the_lowest_phonon_gap's_upper_edge_to_its_lower_(1_if_there_is_no_gap)_by_a_learned_potential": 1.11, "zero-point_energy_by_a_learned_potential_in_meV_per_atom": 35.2, "vibrational_entropy_at_298_K_by_a_learned_potential_in_J/(K·mol_of_atoms)": 33.2, "harmonic_heat_capacity_at_298_K_by_a_learned_potential_in_J/(K·mol_of_atoms)": 22.9}, "notes_on_the_results": {"notes": ["Harmonic phonons in the learned potential PET-OMat, which learned PBE, from moving each atom in a supercell at least 14 Å across. The potential itself relaxed the crystal, to 17.73 Å³ per atom, and every value here is for that structure, which DFT didn't relax. The potential has no electric fields, so a polar insulator's LO–TO splitting is missing, and the top of its spectrum may be too low. PET-OMat takes no spins as input, and learned mostly from parallel ones.", "Stability: no mode is imaginary at the wavevectors that were calculated, and the interpolation finds none between them, though it can miss a weak instability to a uniform strain.", "At Γ the optical modes are at 73 (×2), 85, 88 (×2), 88, 175 (×2), 177, 180, 199, 261, 267 (×2), 277, 303 (×2), 312, 331 (×2) and 340 cm⁻¹. No mode elsewhere is higher.", "On the zone's boundary, where a wave doubles the cell, the lowest mode at each point is 49 cm⁻¹ at q = (1/2, 0, 1/2), 55 cm⁻¹ at q = (1/2, 1/2, 0) and 64 cm⁻¹ at q = (0, 0, 1). The softest has 58% of its kinetic energy on Cu, 30% on S and 11% on Fe. Cu moves furthest. Here q is in the reciprocal axes of the conventional cell.", "Branches, with each element's share of their kinetic energy: 14 from 0 to 229 cm⁻¹ (38% Cu, 33% S, 29% Fe); 4 from 254 to 277 cm⁻¹ (83% S, 15% Cu); 6 from 300 to 340 cm⁻¹ (68% S, 31% Fe). The widest gap between them spans 25 cm⁻¹. The lowest gap runs from 229 to 254 cm⁻¹, and the frequency of its upper edge is 1.11 times that of its lower edge.", "The mean frequency is 189 cm⁻¹. By element it is 117 for Cu, 177 for Fe and 231 for S. At 298 K the root-mean-square displacement along one axis, averaged over all directions, is 0.146 Å for Cu, 0.121 Å for Fe and 0.126 Å for S.", "The zero-point energy is 35.2 meV per atom, and the vibrational free energy, with it, is −19 meV per atom at 298 K, −151 at 600 K and −386 at 1000 K. At 298 K the entropy is 33.2 and the heat capacity at constant volume 22.9 J/(K·mol of atoms), which is 92% of 3R. These leave out anharmonicity, thermal expansion and any part of the electrons or spins.", "Along (ζ, 0, 0), ζ = 0: 0 (×3), 73 (×2), 85, 88 (×2), 88, 175 (×2), 177, 180, 199, 261, 267 (×2), 277, 303 (×2), 312, 331 (×2), 340; ζ = 1/4*: 37, 41, 44, 71, 72, 79, 86, 89, 89, 161, 166, 178, 193, 206, 256, 267, 269, 274, 303, 306, 311, 329, 331, 338; ζ = 1/2: 50, 59, 63, 67, 72, 84, 86, 90, 105, 151, 158, 176, 202, 212, 255, 264, 267, 270, 300, 312, 312, 325, 331, 335; ζ = 3/4*: 56, 58, 65, 70, 73, 75, 88, 90, 127, 135, 167, 175, 210, 215, 261, 263, 267, 268, 300, 309, 317, 322, 331, 333; ζ = 1: 64 (×2), 67 (×2), 73 (×2), 90 (×2), 123 (×2), 175 (×2), 216 (×2), 266 (×2), 268 (×2), 302 (×2), 321 (×2), 331 (×2).", "Along (ζ, ζ, 0), ζ = 0: as above; ζ = 1/8*: 18, 27, 39, 73, 73, 82, 86, 88, 90, 164, 169, 179, 190, 204, 258, 267, 269, 276, 304, 304, 311, 329, 331, 339; ζ = 1/4: 34, 49, 62, 69, 71, 77, 82, 89, 95, 158, 159, 176, 202, 217, 254, 266, 272, 273, 306, 306, 307, 327, 332, 334; ζ = 3/8*: 48, 55, 62, 64, 67, 68, 78, 85, 122, 150, 160, 171, 213, 229, 255, 263, 272, 275, 304, 307, 308, 321, 331, 332; ζ = 1/2: 55 (×2), 57 (×2), 65 (×2), 81 (×2), 140 (×2), 165 (×2), 225 (×2), 259 (×2), 275 (×2), 307 (×2), 310 (×2), 332 (×2).", "Along (0, 0, ζ), ζ = 0: as above; ζ = 1/4*: 20 (×2), 29, 74 (×2), 83, 86, 88 (×2), 174, 175 (×2), 183, 205, 262, 267 (×2), 275, 303 (×2), 313, 331 (×2), 338; ζ = 1/2: 39 (×2), 57, 74 (×2), 79, 85, 89 (×2), 162, 175 (×2), 196, 215, 263, 267 (×2), 271, 303 (×2), 315, 331 (×2), 333; ζ = 3/4*: 54 (×2), 71, 72 (×2), 75, 90 (×2), 99, 145, 175 (×2), 208, 219, 266, 266 (×2), 269, 302 (×2), 317, 326, 331 (×2); ζ = 1: 64 (×2), 67 (×2), 73 (×2), 90 (×2), 123 (×2), 175 (×2), 216 (×2), 266 (×2), 268 (×2), 302 (×2), 321 (×2), 331 (×2)."]}, "run_times": {"this_calculation": ["The learned potential PET-OMat, relaxation, and finite-displacement phonons in a supercell (256 atoms, 48 displacements): 31 s on 4 vCPUs (Intel Xeon).", "phonopy, phonon spectrum and thermal properties from given force constants (8 atoms): 2 s on 4 vCPUs (AMD EPYC).", "phonopy, phonon dispersion from given force constants (8 atoms): 2 s on 4 vCPUs (AMD EPYC).", "Together these used 2.3 vCPU-minutes."]}}